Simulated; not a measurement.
{"formula": "Sc3Zr2Zn", "space_group": "P4/mmm", "property": "magnetic ground state among collinear orders", "method": {"name": "r²SCAN", "program": "dft", "known_error": "On metals with no moment on V to Ni or in an f shell in our tests, it told rightly whether a magnet has a net moment or is an antiferromagnet in 4 of 7, gave moments to 7 of 18 that have no magnetic order, and made weak magnets' moments several times too large. Its competing phases and elements may have used any of our builds. Put on one zero, their energies agreed within 0.13 meV per atom in nine of ten, but about one magnetic run in fifty ended in another state."}, "notes": ["The moments are spins alone, and a site's is that within a sphere whose radius is about 0.4 of its atom's shortest bond."], "caution": "Some of these results are doubtful; see the notes after them.", "values": {"magnetic_order": "antiferromagnetic", "kind_of_order_is_decided_in_this_method": true, "net_moment_μB_per_formula_unit": 0.0, "site_moments_μB": {"Zr": [0.36, -0.36]}, "list_of_orders": [{"order": "the ground state's order (spins opposed in all of the Zr–Zr pairs at 3.23 Å, none at 4.56 Å, all at 4.61 Å and none at 8.08 Å)", "energy_meV_per_magnetic_atom": -3.6}, {"order": "spins opposed in all of the Zr–Zr pairs at 3.23 Å, none at 4.56 Å, all at 4.61 Å and all at 8.08 Å (0.2 μB on Zr)", "energy_meV_per_magnetic_atom": -0.1}, {"order": "weak moments (no moment on Zr)", "energy_meV_per_magnetic_atom": 0}, {"order": "spins opposed in all of the Zr–Zr pairs at 3.23 Å, none at 4.56 Å, none at 4.61 Å and none at 8.08 Å (0.2 μB on Zr)", "energy_meV_per_magnetic_atom": 0.1}]}, "structure": {"cell": {"a": 3.227, "c": 12.688}, "sites": [["Sc", "1a", 0, 0, 0], ["Sc", "2g", 0, 0, 0.3583], ["Zr", "2h", 0.5, 0.5, 0.1816], ["Zn", "1d", 0.5, 0.5, 0.5]], "relaxed_in": "r²SCAN", "starting_structure": "a calculated one from the Alexandria database"}, "ground_state": {"method": "r²SCAN", "program": "dft", "energy_above_hull_meV_per_atom": 45}, "notes_on_the_results": {"notes": ["By their coarse meshes of k-points, the list's energies can be several meV off.", "Spins are opposed in all of the Zr–Zr pairs at 3.23 Å and in none at 4.56 Å. Only some starts reach its moments, and DFT often gives such a metal moments that the real one lacks, so this one's may not be real.", "This is the lowest state found from 14 collinear starts. The list's distances and energies, per Zr, are from rougher runs with fewer k-points, on the structure relaxed from parallel spins. With the full k-points, and relaxed only where that promised a gain, this state lies 5.1 meV per Zr below the state without moments. Relaxing this order promised next to no gain, so its structure is the one to which the parallel start relaxed."]}}